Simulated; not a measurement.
{"formula": "Y2GeS5", "space_group": "P2_1/c", "property": "band gap under pressure", "method": {"name": "r²SCAN, from cells of slightly less and more volume with the shape and atoms relaxed, at 0 K", "program": "dft", "known_error": "In our tests of r²SCAN on nine mostly stiff crystals without moments, the gap's dE/d ln V was on average 1.0 eV from the measured one and its dE/dP 7 meV per GPa, though a soft crystal's error per GPa can be many times that."}, "notes": ["The remaining notes are on the crystal's structure and ground state.", "The gap in r²SCAN is typically 20 to 30% too narrow, by our tests."], "caution": "Some of these results are doubtful; see the notes after them.", "values": {"gap_slope_with_pressure_meV_per_GPa": -16.1, "gap_slope_with_log_volume_eV": 1.06, "least_direct_gap_slope_with_log_volume_eV": 0.16, "hydrostatic_bulk_modulus_GPa": 65.5}, "structure": {"cell": {"a": 7.361, "b": 12.427, "c": 7.683, "beta": 101.62}, "sites": [["Y", "4e", 0.1547, 0.171, 0.1404], ["Y", "4e", 0.2373, 0.5906, 0.039], ["Ge", "4e", 0.345, 0.6154, 0.5883], ["S", "4e", 0.1345, 0.1192, 0.5055], ["S", "4e", 0.1354, 0.7106, 0.6985], ["S", "4e", 0.162, 0.528, 0.3717], ["S", "4e", 0.4161, 0.0137, 0.2845], ["S", "4e", 0.4465, 0.2337, 0.9525]], "relaxed_in": "r²SCAN", "starting_structure": "a guess, made by putting other elements into another crystal's structure, and relaxing or resizing it with learned potentials"}, "ground_state": {"method": "r²SCAN", "program": "dft", "energy_above_hull_meV_per_atom": 45, "band_gap_eV": 2.28, "magnetic_order": "none"}, "notes_on_the_results": {"notes": ["With 2% less and more volume (steps of 0.02 in ln V), and the shape and atoms relaxed, the pressure changes by +1.40 and −1.22 GPa, which is a bulk modulus of 65.5 GPa. Each 1% of volume changes a by 0.14%, b by 0.43% and c by 0.45%, and the angles too.", "The r²SCAN gap changes by −22 meV when squeezed and by +20 meV when stretched, so dE/d ln V is 1.06 eV and dE/dP is −16.1 meV per GPa.", "The least direct gap changes by −6 meV when squeezed and by +1 meV when stretched, so its dE/d ln V is 0.16 eV and its dE/dP is −2.5 meV per GPa. The two sides differ, so that slope is rough.", "A slope of under 1 eV in the volume is within the method's error, so even its sign is unsure."]}, "run_times": {"this_property": ["r²SCAN relaxation in a fixed cell, 9 runs (32 atoms, 60 k-points): from 21 s (5 steps) to 3.2 min (4 steps) on 16 vCPUs, summing to 12 min.", "r²SCAN single point with band energies, 3 runs (32 atoms, bands at 40 k-points): from 27 s to 55 s (both of those: 12 k-points) on 16 vCPUs (Intel Xeon), summing to 1.9 min.", "Together these used 3.7 vCPU-hours."]}}